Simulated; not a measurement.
{"formula": "ZrVO4", "space_group": "I4_1md", "property": "magnetic ground state among collinear orders", "method": {"name": "r²SCAN+U (U = 1 eV on V)", "program": "dft", "known_error": "On oxides and halides with a U in our tests, it told rightly whether a magnet has a net moment or is an antiferromagnet in 158 of 184, missed measured ordered moments by 0.3 μB on average, and gave an order to 10 of 11 that really have none. Its competing phases and elements may have used any of our builds. Put on one zero, their energies agreed within 0.13 meV per atom in nine of ten, but about one magnetic run in fifty ended in another state."}, "notes": ["The moments are spins alone, and a site's is that within a sphere whose radius is about 0.4 of its atom's shortest bond.", "A U can give moments to a compound with one d electron that really has none, as it does the metal SrVO₃, and VO₂, whose ions really pair."], "caution": "Some of these results are doubtful; see the notes after them.", "structure": {"cell": {"a": 6.662, "c": 6.137}, "sites": [["Zr", "4a", 0, 0, 0], ["V", "4a", 0, 0, 0.4998], ["O", "8b", 0, 0.1919, 0.2729], ["O", "8b", 0, 0.1971, 0.7344]], "relaxed_in": "r²SCAN+U (U = 1 eV on V)", "starting_structure": "a calculated one from the Alexandria database"}, "values": {"magnetic_order": "ferromagnetic", "kind_of_order_is_decided_in_this_method": true, "net_moment_μB_per_formula_unit": 1.0, "magnetisation_T": 0.17, "site_moments_μB": {"V": 0.83}, "list_of_orders": [{"order": "parallel spins", "energy_meV_per_magnetic_atom": 0}, {"order": "spins opposed in 1/4 of the V–V pairs at 3.67 Å and half at 5.62 Å", "energy_meV_per_magnetic_atom": 9.3}, {"order": "spins opposed in half of the V–V pairs at 3.67 Å and half at 5.62 Å", "energy_meV_per_magnetic_atom": 14.7}, {"order": "spins opposed in half of the V–V pairs at 3.67 Å and all at 5.62 Å", "energy_meV_per_magnetic_atom": 17.9}, {"order": "spins opposed in all of the V–V pairs at 3.67 Å and none at 5.62 Å", "energy_meV_per_magnetic_atom": 29}]}, "ground_state": {"method": "r²SCAN+U", "program": "dft", "energy_above_hull_meV_per_atom": 104}, "notes_on_the_results": {"notes": ["By their coarse meshes of k-points, the list's energies can be several meV off.", "Another structure of this formula, one from Alexandria in space group P2/c, lies 98 meV per atom below the crystal.", "This is the lowest state found from seven collinear starts. The list's distances and energies, per V, are from rougher runs with fewer k-points, on the structure relaxed from parallel spins. With the full k-points, and relaxed only where that promised a gain, the best other state lies 9.3 meV per V higher. The list leaves out further states, from +22 up.", "The electrons with a U may settle in several states, and this is the lowest that a search found in this cell."]}}